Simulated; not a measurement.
{"formula": "CuFeO2", "space_group": "P6_3/mmc", "property": "magnetic ordering temperature, exchange couplings and magnons", "method": {"name": "r²SCAN+U (U = 2.5 eV on Fe) fit to collinear orders' energies, with a classical Monte Carlo", "program": "The DFT code and UppASD 6.0.2", "known_error": "On oxides and fluorides with a U it was mostly too low, and came within a quarter of the measured ordering temperature for 7 of 9 in our first test but only 1 of 11 in a second, where it gave 0.1 to 2 times the measured one, and it was far too high for a ferromagnetic iodide."}, "notes": ["These values belong to the calculated collinear order, which may well not be the real one, and another order would have others.", "The couplings are from the energies of collinear orders, with the relaxed crystal held. 13 runs were made, in cells of up to 32 atoms. The k-meshes have 24 to 128 points. The order's distortion, which is averaged out of the structure, is left out of these runs too. It lowers the calculated order, so the model can understate that order's stability and its ordering temperature.", "The Curie–Weiss temperature is much rougher than an ordering temperature, and can have the wrong sign where couplings compete.", "A coupling's neighbours are the number of such pairs that an atom of its first site has, on average.", "With the same couplings, quantum spins S would have mean-field and Curie–Weiss temperatures (S + 1)/S times as large as these classical ones.", "With a U the couplings and magnons may still be too strong. Classical spins order too low, which can hide that in the temperature.", "The remaining notes are on the crystal's structure and ground state.", "r²SCAN binds monovalent Cu in oxides too weakly against divalent Cu and the metal, by about 0.1 eV for each Cu atom in our test against measurement. So it makes Cu₂O unstable against CuO and Cu, though the real one is stable.", "In our tests on oxides, the gap in r²SCAN with a U missed measured ones by 0.5 eV on average, and was about as often too wide as too narrow.", "r²SCAN+U can choose the wrong magnetic order, or give one to a crystal that really has none."], "caution": "Some of these results are doubtful; see the notes after them.", "structure": {"cell": {"a": 3.04, "c": 11.422}, "sites": [["Cu", "2c", "1/3", "2/3", 0.25], ["Fe", "2a", 0, 0, 0], ["O", "4f", "1/3", "2/3", 0.0901]], "relaxed_in": "r²SCAN+U (U = 2.5 eV on Fe)", "starting_structure": "a measured one from the Crystallography Open Database"}, "values": {"neel_temperature_K": null, "mean_field_temperature_K": null, "curie_weiss_temperature_K": -52, "model_keeps_the_order": null, "magnon_bandwidth_meV": null, "mean_spins_with_what_they_induce_μB": {"Fe": 5.0}, "chief_couplings": [{"pair": "Fe–Fe", "distance_Å": 3.04, "neighbours": 6, "spins": "33% opposed", "J_meV": 1.05}, {"pair": "Fe–Fe", "distance_Å": 5.26, "neighbours": 6, "spins": "67% opposed", "J_meV": -0.56}, {"pair": "Fe–Fe", "distance_Å": 5.71, "neighbours": 2, "spins": "opposed", "J_meV": -2.63}, {"pair": "Fe–Fe", "distance_Å": 6.08, "neighbours": 6, "spins": "67% opposed", "J_meV": -1.43}, {"pair": "Fe–Fe", "distance_Å": 6.47, "neighbours": 12, "spins": "67% opposed", "J_meV": -0.21}]}, "ground_state": {"method": "r²SCAN+U", "program": "dft", "energy_above_hull_meV_per_atom": 12, "magnetic_order": "antiferromagnetic"}, "notes_on_the_results": {"notes": ["They are fitted to E = −Σ J e·e over pairs of unit vectors, so a positive J favours parallel spins. There are 5 couplings, out to 6.5 Å, which take in those of longer bonds. The fit misses the energies by 0.56 meV per spin, where those energies span 13 meV per spin. So large a misfit could hide weak couplings that matter, so the results are rough.", "All of one atom's couplings add up to: Fe +12.2 meV. In such a sum each counts as positive where it favours this order. In the model, parallel spins lie 13 meV per spin above this order, with the structure held.", "Cooled in UppASD, the model ends in a spiral or canted state, 0.43 meV per spin below this order. That gain is 6.5% of the cooled state's energy. In that state the Fe–Fe pairs at 6.08 Å that are parallel in this order have a mean cosine of −0.94, and the Fe–Fe pairs at 6.08 Å that are opposed in this order have a mean cosine of −0.17. The gain is under twice what the fit misses its own energies by, so it doesn't show which state is really lower.", "In a classical Monte Carlo (UppASD) the cooled state orders at 30 K, against 50 K in mean field. Since that state isn't the collinear order that was calculated, neither of its temperatures is given as a value.", "The remaining notes are on the crystal's structure and ground state.", "In its magnetic order, a distortion strains the crystal by up to 0.2%, which is averaged out in the structure that is given."]}, "run_times": {"this_property": ["r²SCAN+U single point, 13 runs (spin-polarised): from 9 s (8 atoms, 128 k-points) to 54 s (32 atoms, 28 k-points) on 4 vCPUs (AMD EPYC), summing to 6.6 min.", "UppASD, classical Heisenberg Monte Carlo temperature scan with the model's ground state (8 spins and 128 couplings per cell, supercells of some thousands of spins): 22 s on 16 vCPUs (Intel Xeon).", "Together these used 32 vCPU-minutes."]}}